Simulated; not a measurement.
{"formula": "Al2(CN2)3", "space_group": "R-3c", "property": "point defect", "of": {"defect": "O on N's site"}, "method": {"name": "r²SCAN supercell at one k-point, searched from several starting structures in PBEsol, corrected for its size, and set against HSE06's band edges", "program": "VASP 6.6.1, with our DFT code for the band edges and the permittivity, and pydefect 0.10.1 for the correction"}, "notes": ["Charges from +1 to −3 were calculated, in a supercell of 88 atoms whose images lie 10.9 Å apart. There, at one mean-value k-point, away from Γ, VASP relaxed 17 defect structures with PBEsol, and then, with r²SCAN, the best at each charge that the defect held. A relaxation stops, often at its first step in the second functional, once it is predicted to gain under 4 meV more in the first or 8 meV in the second, and that gain is counted. One that runs out of steps may have up to 50 meV left. The size correction (after Kumagai and Oba) uses a static permittivity of 5.9 to 14.1 by axis.", "The remaining notes are on the crystal's structure and ground state.", "The gap in r²SCAN is typically 20 to 30% too narrow, by our tests."], "caution": "Some of these results are doubtful; see the notes after them.", "structure": {"cell": {"a": 5.429, "c": 27.472}, "sites": [["Al", "12c", 0, 0, 0.1652], ["C", "18e", 0.3137, 0, 0.25], ["N", "36f", 0.001, 0.3874, 0.54]], "relaxed_in": "r²SCAN", "starting_structure": "a calculated one from the Alexandria database"}, "values": {"host_band_gap_eV": 4.17, "stable_charges": [1, 0, -1], "further_charges_may_be_stable": true, "transition_levels": [{"charges": "+1/0", "above_valence_band_eV": 2.85, "below_conduction_band_eV": 1.32}, {"charges": "0/-1", "above_valence_band_eV": 2.95, "below_conduction_band_eV": 1.22}], "formation_energy_with_fermi_level_at_valence_band_top_eV": {"+1": -0.14, "0": 2.72, "-1": 5.67}, "formation_energy_with_fermi_level_in_mid_gap_eV": 1.95, "growth_for_these_energies": {"chemical_potentials_from_elements_at_0_K_eV": {"O": -3.34, "N": 0.0}, "in_equilibrium_with": ["the phases into which the crystal would decompose, in its place", "solid AlN from the Materials Project", "solid Al₂O₃ from the Materials Project"]}, "unpaired_electrons": {"+1": 0, "0": 1, "-1": 0}, "capture_of_a_carrier": {"charge_before": 0, "captures": "hole", "zero_phonon_line_eV": 2.85, "relaxation_energy_eV": 2.18, "mean_phonon_energy_meV": 90, "huang_rhys_factor": 24.3, "classical_barrier_to_nonradiative_capture_eV": 0.05, "emission_peak_if_radiative_eV": null, "emission_width_at_300_K_eV": null}}, "ground_state": {"method": "r²SCAN", "program": "our DFT code", "energy_above_hull_meV_per_atom": 70, "magnetic_order": "none"}, "notes_on_the_results": {"notes": ["Aligned by the mean electrostatic potential, HSE06's valence-band top lies 0.54 eV below r²SCAN's, and its conduction-band bottom 0.23 eV above r²SCAN's, whose gap is 3.41 eV with the supercell's settings. Unless it is said below, a deep level stays put while those edges move, so its depth changes by that edge's shift.", "At a charge of +1, it has 1 C at 1.21 Å, where N had 1 C at 1.22 Å. At a charge of 0, with one unpaired electron and 60% of the atoms' spin on one C, it has 1 C at 1.32 Å and 2 Al at 1.99 to 2.02 Å, where N had 1 C at 1.22 Å and 2 Al at 1.98 to 2.04 Å. At a charge of −1, it has 1 C at 1.35 Å and 1 Al at 1.90 Å, where N had 1 C at 1.22 Å and 1 Al at 1.98 Å, and 2 C atoms have moved 0.7 to 0.9 Å off their sites. At a charge of −2, with one unpaired electron and 48% of the atoms' spin on one C, it has 1 C at 1.43 Å and 2 Al at 1.89 to 1.98 Å, where N had 1 C at 1.22 Å and 2 Al at 1.98 to 2.04 Å, and 2 C atoms have moved 0.7 to 1.0 Å off their sites.", "By these energies the crystal can't form from N₂ at 1000 K and 1 bar (−1.03 eV for N), so, of the growths that its competing phases allow, the one that needs the least of that gas is taken, whether or not it is the best. These energies put the crystal 64 meV per atom above its competing phases of other formulas, so it is taken as level with them, which narrows the chemical potentials' range or fixes them.", "At a charge of 0 the defect can capture a hole from the valence-band top, which frees 2.85 eV. The atoms then move, by 2.0 amu^½ Å in mass-weighted distance, and give 2.18 eV to phonons, so the emission peaks at 0.67 eV. Of that relaxation, 0.32 eV is the correction for the cell's size, mostly for the ions' polarisation beyond it. The motion and its forces are only those within the cell. By the forces that set off that motion, the phonons' mean energy is 90 meV, and so the Huang–Rhys factor is 24. That makes the band 1.04 eV wide at half its height in the cold, and 1.08 eV at 300 K. The two states' parabolas cross 0.05 eV up, which is the classical barrier to capture without light. Any error in HSE06's gap passes into these energies. Stiff modes rule the phonons' mean energy, so the Huang–Rhys factor is a lower bound. By these energies so much of what the capture frees goes to phonons that it would hardly give light, so its peak and width are only for information. The hole is taken from its band's edge, though by this method it first traps itself in this crystal, by perhaps 0.24 eV, which would lower the zero-phonon line by as much. In our tests in GaN, this method's emission peaks were 0.15 to 0.9 eV too low.", "At a charge of −2 the last electron lies on the host, is repelled by the defect, and is bound by less than the conduction-band bottom moves from r²SCAN to HSE06, so that charge isn't counted. Whether a charge more negative than −1 is stable isn't known, since that turns on an energy that this method can't give.", "These numbers aren't settled, and are only for information. With the Fermi level at the valence-band top, the formation energy came out at 9.68 eV at a charge of −2 and 14.52 eV at −3. Counted from the valence-band top, the runs put the level (−1/−2) at 4.00 eV.", "With the Fermi level less than 0.14 eV above the valence-band top its energy is below zero, so it would form until it had pushed the Fermi level back. No growth is in equilibrium with so unstable a crystal. Its own atoms' chemical potentials are on average 0.06 eV higher than those that are used, and one element's may be many times that, which would shift the formation energies, but not the levels.", "The charge 0 is stable by only 0.05 eV, which is within this method's error, so it may not be stable at all. Only the nearest neighbours are listed, so longer bonds may be left out. HSE06 often makes so wide a gap too narrow, by a few tenths of an eV or, in the widest, by over 2 eV, so levels may lie further from one edge or both than is given, and one just inside the true gap may be missed. The edges' error also passes into the formation energies of charged states, and of those with a shallow or localised carrier."], "on_the_method": {"known_error": "Twenty donors' levels were 0.15 eV from measured ones on average, but the seven deeper than 0.1 eV were 0.4 off and the worst 1.4; formation energies were 0.5 eV off for Schottky and Frenkel pairs, nearly all in halides, and a like calculation of neutral oxygen vacancies was 0.8 eV off."}}, "run_times": {"this_property": ["Our DFT code, r²SCAN single point (22 atoms, 49 k-points): 4 s on 4 vCPUs (AMD EPYC 9R45).", "Our DFT code, HSE06 single point with band energies (22 atoms, 25 k-points, bands at 2 k-points): 28 s on 16 vCPUs (AMD EPYC).", "Our DFT code, r²SCAN single point with band energies (22 atoms, 108 k-points, bands at 4 k-points): 8 s on 4 vCPUs (AMD EPYC).", "Our DFT code, r²SCAN DFPT Γ-point phonons, permittivity and Born charges with their ground state (22 atoms, 49 k-points, further k-points of its own for the field's response): 25 s on 16 vCPUs (AMD EPYC).", "pydefect, finite-size charge corrections, 20 runs: 2 to 3 s each on 4 vCPUs (AMD EPYC), summing to 46 s.", "Its runs, timed or not, include those on the perfect crystal, and any on an element, but not those behind its hull of competing phases."]}}